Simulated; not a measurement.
{"material": "amorphous Zr₀.₇Nb₀.₃O₁.₃₁N₀.₅₆ on GaN", "family": "amorphous insulators on GaN and silicon carbide", "design": {"channel": "GaN", "host": "Zr", "guest": "Nb", "share": 0.3, "nitrogen": 0.3}, "what": "one periodic stack of amorphous Zr₀.₇Nb₀.₃O₁.₃₁N₀.₅₆ and GaN(0001), with two interfaces", "formula": "Ga120Nb11Zr26H18N143O54", "method": "Quenched from the melt with the learned potential PET-MAD, and partly relaxed in r²SCAN with the channel's inner planes held. The barriers use this stack's line-up, HSE06 edges for the channel, and dielectric-dependent PBE0 edges for the vibrating glass. The channel is two mirrored halves, whose backs are capped with hydrogen and face each other across a gap.", "check_against_measurements": {"summary": "Barriers for holes were compared with 18 photoemission values from three groups, mostly of simple oxides on GaN. A change of insulator within one group's values was 0.63 eV off, against 1.03 eV for predicting no change, but among the metal oxides alone it was hardly better than predicting no change. Barriers for electrons failed the same check (1.6 eV off, no better than no change), and oxynitrides, the interface's own dipole and the other properties are unchecked.", "properties": {"barrier for holes": {"bar": "missed, with an error in a change of 0.63 eV, where 0.5 was allowed and predicting no change gives 1.03", "least_change_taken_as_resolved": "0.65 eV"}}, "failed": {"barrier for electrons": "an error in a change of 1.63 eV, against a bar of 0.50 and 1.60 for predicting no change"}}, "known_limit": "Against 12 measured cases on GaN and SiC, ten of this method's conduction edges were within about 0.8 eV, as often high as low. MgO's was about 3 eV too low, and that of an oxide of Al and Ti 1.5 eV too high. So a change in the barrier for electrons between insulators was no better than predicting none.", "caveats": ["By our own rule, a cell is partly crystallised if its cations' strongest Bragg peak is over half a perfect crystal's. Glassy ones have 0.15 to 0.4 of it, and some lie between.", "The hybrid's gaps of these glasses can miss those of real films by about 2 eV either way. Silica's is 9.9 eV against a measured 8.9 (Afanas'ev and Stesmans, 2000), and MgO's barriers on GaN are 2.3 eV for holes and 0.1 for electrons, against a measured 1.2 and 2.8 (Supardan and colleagues, 2019)."], "against_photoemission": "This very pair wasn't compared. In the check's ZrO₂ on GaN, the insulator's conduction edge over the channel's valence edge is 0.32 eV below one group's measured value, and the barrier for holes is 0.75 eV above one group's measured value. Nitrogen moves the valence edge, and this design may miss by another amount.", "quench_ps": 14.1, "partly_crystallised": false, "strongest_bragg_peak_of_the_cations": 0.281, "barriers_ev": {"electrons": -0.029, "holes": 0.294}, "r2scan_gap_at_one_k_point_ev": 2.199, "largest_force_left_ev_angstrom": 0.164, "structure_from_learned_potential": {"lattice_angstrom": [[9.567, 5.524, 0.0], [-9.567, 5.524, 0.0], [0.0, 0.0, 44.693]], "sites_fractional": [["Ga", 0.0015, 0.503, 0.6286], ["Ga", 0.172, 0.8367, 0.6276], ["Ga", 0.0063, 0.0049, 0.6286], ["Ga", 0.1676, 0.3371, 0.6275], ["Ga", 0.3406, 0.6705, 0.627], ["Ga", 0.335, 0.172, 0.6248], ["Ga", 0.4994, 0.5022, 0.6271], ["Ga", 0.6715, 0.8435, 0.6275], ["Ga", 0.5029, 0.0053, 0.6278], ["Ga", 0.6712, 0.3386, 0.629], ["Ga", 0.8377, 0.6723, 0.6285], ["Ga", 0.8377, 0.1723, 0.6276], ["N", 0.1704, 0.6685, 0.6146], ["N", 0.3355, 0.0042, 0.6127], ["N", 0.1685, 0.1723, 0.6126], ["N", 0.336, 0.503, 0.6128], ["N", 0.5036, 0.8388, 0.6128], ["N", 0.5054, 0.3389, 0.6136], ["N", 0.668, 0.6701, 0.6143], ["N", 0.8405, 0.0061, 0.6127], ["N", 0.6696, 0.1726, 0.6142], ["N", 0.8356, 0.504, 0.6138], ["N", 0.0041, 0.836, 0.6139], ["N", 0.003, 0.34, 0.6134], ["Ga", 0.1668, 0.6665, 0.5701], ["Ga", 0.3337, 1.0, 0.5694], ["Ga", 0.1659, 0.1671, 0.5693], ["Ga", 0.3336, 0.5002, 0.5694], ["Ga", 0.5007, 0.8341, 0.5695], ["Ga", 0.5016, 0.3345, 0.5696], ["Ga", 0.667, 0.6673, 0.5701], ["Ga", 0.8346, 0.0008, 0.5697], ["Ga", 0.6671, 0.1675, 0.5701], ["Ga", 0.8335, 0.5003, 0.5701], ["Ga", 0.0004, 0.8338, 0.57], ["Ga", 0.0003, 0.3343, 0.5698], ["N", 0.0, 0.5, 0.5554], ["N", 0.1667, 0.8333, 0.5554], ["N", 0.0, 0.0, 0.5554], ["N", 0.1667, 0.3333, 0.5554], ["N", 0.3333, 0.6667, 0.5554], ["N", 0.3333, 0.1667, 0.5554], ["N", 0.5, 0.5, 0.5554], ["N", 0.6667, 0.8333, 0.5554], ["N", 0.5, 0.0, 0.5554], ["N", 0.6667, 0.3333, 0.5554], ["N", 0.8333, 0.6667, 0.5554], ["N", 0.8333, 0.1667, 0.5554], ["Ga", 0.0, 0.5, 0.5116], ["Ga", 0.1667, 0.8333, 0.5116], ["Ga", 0.0, 0.0, 0.5116], ["Ga", 0.1667, 0.3333, 0.5116], ["Ga", 0.3333, 0.6667, 0.5116], ["Ga", 0.3333, 0.1667, 0.5116], ["Ga", 0.5, 0.5, 0.5116], ["Ga", 0.6667, 0.8333, 0.5116], ["Ga", 0.5, 0.0, 0.5116], ["Ga", 0.6667, 0.3333, 0.5116], ["Ga", 0.8333, 0.6667, 0.5116], ["Ga", 0.8333, 0.1667, 0.5116], ["N", 0.1667, 0.6667, 0.4972], ["N", 0.3333, 1.0, 0.4972], ["N", 0.1667, 0.1667, 0.4972], ["N", 0.3333, 0.5, 0.4972], ["N", 0.5, 0.8333, 0.4972], ["N", 0.5, 0.3333, 0.4972], ["N", 0.6667, 0.6667, 0.4972], ["N", 0.8333, 1.0, 0.4972], ["N", 0.6667, 0.1667, 0.4972], ["N", 0.8333, 0.5, 0.4972], ["N", 0.0, 0.8333, 0.4972], ["N", 1.0, 0.3333, 0.4972], ["Ga", 0.1667, 0.6667, 0.4535], ["Ga", 0.3333, 1.0, 0.4535], ["Ga", 0.1667, 0.1667, 0.4535], ["Ga", 0.3333, 0.5, 0.4535], ["Ga", 0.5, 0.8333, 0.4535], ["Ga", 0.5, 0.3333, 0.4535], ["Ga", 0.6667, 0.6667, 0.4535], ["Ga", 0.8333, 1.0, 0.4535], ["Ga", 0.6667, 0.1667, 0.4535], ["Ga", 0.8333, 0.5, 0.4535], ["Ga", 0.0, 0.8333, 0.4535], ["Ga", 1.0, 0.3333, 0.4535], ["N", 0.0, 0.5, 0.4391], ["N", 0.1667, 0.8333, 0.4391], ["N", 0.0, 0.0, 0.4391], ["N", 0.1667, 0.3333, 0.4391], ["N", 0.3333, 0.6667, 0.4391], ["N", 0.3333, 0.1667, 0.4391], ["N", 0.5, 0.5, 0.4391], ["N", 0.6667, 0.8333, 0.4391], ["N", 0.5, 0.0, 0.4391], ["N", 0.6667, 0.3333, 0.4391], ["N", 0.8333, 0.6667, 0.4391], ["N", 0.8333, 0.1667, 0.4391], ["Ga", 0.0, 0.5, 0.3953], ["Ga", 0.1667, 0.8333, 0.3953], ["Ga", 0.0, 0.0, 0.3953], ["Ga", 0.1667, 0.3333, 0.3953], ["Ga", 0.3333, 0.6667, 0.3953], ["Ga", 0.3333, 0.1667, 0.3953], ["Ga", 0.5, 0.5, 0.3953], ["Ga", 0.6667, 0.8333, 0.3953], ["Ga", 0.5, 0.0, 0.3953], ["Ga", 0.6667, 0.3333, 0.3953], ["Ga", 0.8333, 0.6667, 0.3953], ["Ga", 0.8333, 0.1667, 0.3953], ["N", 0.1667, 0.6667, 0.381], ["N", 0.3333, 1.0, 0.381], ["N", 0.1667, 0.1667, 0.381], ["N", 0.3333, 0.5, 0.381], ["N", 0.5, 0.8333, 0.381], ["N", 0.5, 0.3333, 0.381], ["N", 0.6667, 0.6667, 0.381], ["N", 0.8333, 1.0, 0.381], ["N", 0.6667, 0.1667, 0.381], ["N", 0.8333, 0.5, 0.381], ["N", 0.0, 0.8333, 0.381], ["N", 1.0, 0.3333, 0.381], ["H", 0.3333, 1.0, 0.3582], ["H", 0.1667, 0.1667, 0.3582], ["H", 0.3333, 0.5, 0.3582], ["H", 0.5, 0.8333, 0.3582], ["H", 0.6667, 0.6667, 0.3582], ["H", 0.6667, 0.1667, 0.3582], ["H", 0.8333, 0.5, 0.3582], ["H", 0.0, 0.8333, 0.3582], ["H", 1.0, 0.3333, 0.3582], ["Ga", 0.0037, 0.498, 0.0016], ["Ga", 0.1681, 0.8312, 0.0024], ["Ga", 0.002, 0.0012, 0.0018], ["Ga", 0.1706, 0.3329, 0.0008], ["Ga", 0.3355, 0.6684, 0.0007], ["Ga", 0.3397, 0.1668, 0.9989], ["Ga", 0.5031, 0.501, 0.9994], ["Ga", 0.6701, 0.8347, 0.9993], ["Ga", 0.503, 1.0, 0.0006], ["Ga", 0.6722, 0.3386, 0.9993], ["Ga", 0.8381, 0.6668, 0.9996], ["Ga", 0.8367, 0.1684, 0.999], ["N", 0.1694, 0.6657, 0.016], ["N", 0.335, 0.0007, 0.0147], ["N", 0.1722, 0.1664, 0.0138], ["N", 0.3366, 0.5008, 0.014], ["N", 0.5056, 0.8351, 0.0148], ["N", 0.5037, 0.3353, 0.0139], ["N", 0.6701, 0.667, 0.0136], ["N", 0.8338, 0.001, 0.0144], ["N", 0.6699, 0.1701, 0.0135], ["N", 0.8361, 0.5014, 0.0147], ["N", 0.0017, 0.8332, 0.0149], ["N", 0.0041, 0.3307, 0.0154], ["Ga", 0.1672, 0.6664, 0.0588], ["Ga", 0.3337, 0.0006, 0.0582], ["Ga", 0.168, 0.1668, 0.0579], ["Ga", 0.3338, 0.5002, 0.0579], ["Ga", 0.5011, 0.8337, 0.0581], ["Ga", 0.5006, 0.3337, 0.0577], ["Ga", 0.6672, 0.6669, 0.0576], ["Ga", 0.8327, 0.0002, 0.0579], ["Ga", 0.6675, 0.1675, 0.0575], ["Ga", 0.8333, 0.5001, 0.0581], ["Ga", 0.9999, 0.8328, 0.0585], ["Ga", 0.0004, 0.3325, 0.0584], ["N", 0.0, 0.5, 0.0724], ["N", 0.1667, 0.8333, 0.0724], ["N", 0.0, 0.0, 0.0724], ["N", 0.1667, 0.3333, 0.0724], ["N", 0.3333, 0.6667, 0.0724], ["N", 0.3333, 0.1667, 0.0724], ["N", 0.5, 0.5, 0.0724], ["N", 0.6667, 0.8333, 0.0724], ["N", 0.5, 0.0, 0.0724], ["N", 0.6667, 0.3333, 0.0724], ["N", 0.8333, 0.6667, 0.0724], ["N", 0.8333, 0.1667, 0.0724], ["Ga", 0.0, 0.5, 0.1162], ["Ga", 0.1667, 0.8333, 0.1162], ["Ga", 0.0, 0.0, 0.1162], ["Ga", 0.1667, 0.3333, 0.1162], ["Ga", 0.3333, 0.6667, 0.1162], ["Ga", 0.3333, 0.1667, 0.1162], ["Ga", 0.5, 0.5, 0.1162], ["Ga", 0.6667, 0.8333, 0.1162], ["Ga", 0.5, 0.0, 0.1162], ["Ga", 0.6667, 0.3333, 0.1162], ["Ga", 0.8333, 0.6667, 0.1162], ["Ga", 0.8333, 0.1667, 0.1162], ["N", 0.1667, 0.6667, 0.1305], ["N", 0.3333, 1.0, 0.1305], ["N", 0.1667, 0.1667, 0.1305], ["N", 0.3333, 0.5, 0.1305], ["N", 0.5, 0.8333, 0.1305], ["N", 0.5, 0.3333, 0.1305], ["N", 0.6667, 0.6667, 0.1305], ["N", 0.8333, 1.0, 0.1305], ["N", 0.6667, 0.1667, 0.1305], ["N", 0.8333, 0.5, 0.1305], ["N", 0.0, 0.8333, 0.1305], ["N", 1.0, 0.3333, 0.1305], ["Ga", 0.1667, 0.6667, 0.1743], ["Ga", 0.3333, 1.0, 0.1743], ["Ga", 0.1667, 0.1667, 0.1743], ["Ga", 0.3333, 0.5, 0.1743], ["Ga", 0.5, 0.8333, 0.1743], ["Ga", 0.5, 0.3333, 0.1743], ["Ga", 0.6667, 0.6667, 0.1743], ["Ga", 0.8333, 1.0, 0.1743], ["Ga", 0.6667, 0.1667, 0.1743], ["Ga", 0.8333, 0.5, 0.1743], ["Ga", 0.0, 0.8333, 0.1743], ["Ga", 1.0, 0.3333, 0.1743], ["N", 0.0, 0.5, 0.1887], ["N", 0.1667, 0.8333, 0.1887], ["N", 0.0, 0.0, 0.1887], ["N", 0.1667, 0.3333, 0.1887], ["N", 0.3333, 0.6667, 0.1887], ["N", 0.3333, 0.1667, 0.1887], ["N", 0.5, 0.5, 0.1887], ["N", 0.6667, 0.8333, 0.1887], ["N", 0.5, 0.0, 0.1887], ["N", 0.6667, 0.3333, 0.1887], ["N", 0.8333, 0.6667, 0.1887], ["N", 0.8333, 0.1667, 0.1887], ["Ga", 0.0, 0.5, 0.2324], ["Ga", 0.1667, 0.8333, 0.2324], ["Ga", 0.0, 0.0, 0.2324], ["Ga", 0.1667, 0.3333, 0.2324], ["Ga", 0.3333, 0.6667, 0.2324], ["Ga", 0.3333, 0.1667, 0.2324], ["Ga", 0.5, 0.5, 0.2324], ["Ga", 0.6667, 0.8333, 0.2324], ["Ga", 0.5, 0.0, 0.2324], ["Ga", 0.6667, 0.3333, 0.2324], ["Ga", 0.8333, 0.6667, 0.2324], ["Ga", 0.8333, 0.1667, 0.2324], ["N", 0.1667, 0.6667, 0.2468], ["N", 0.3333, 1.0, 0.2468], ["N", 0.1667, 0.1667, 0.2468], ["N", 0.3333, 0.5, 0.2468], ["N", 0.5, 0.8333, 0.2468], ["N", 0.5, 0.3333, 0.2468], ["N", 0.6667, 0.6667, 0.2468], ["N", 0.8333, 1.0, 0.2468], ["N", 0.6667, 0.1667, 0.2468], ["N", 0.8333, 0.5, 0.2468], ["N", 0.0, 0.8333, 0.2468], ["N", 1.0, 0.3333, 0.2468], ["H", 0.3333, 1.0, 0.2696], ["H", 0.1667, 0.1667, 0.2696], ["H", 0.3333, 0.5, 0.2696], ["H", 0.5, 0.8333, 0.2696], ["H", 0.6667, 0.6667, 0.2696], ["H", 0.6667, 0.1667, 0.2696], ["H", 0.8333, 0.5, 0.2696], ["H", 0.0, 0.8333, 0.2696], ["H", 1.0, 0.3333, 0.2696], ["Zr", 0.3242, 0.3119, 0.9282], ["Zr", 0.4997, 0.4353, 0.8635], ["O", 0.4857, 0.4964, 0.6712], ["O", 0.0976, 0.9774, 0.7325], ["Zr", 0.4712, 0.9463, 0.8742], ["O", 0.2435, 0.6286, 0.7207], ["O", 0.3393, 0.1854, 0.6665], ["O", 0.513, 0.9065, 0.7278], ["Zr", 0.1692, 0.9542, 0.8853], ["Zr", 0.6627, 0.6844, 0.6898], ["Zr", 0.9669, 0.3764, 0.8129], ["O", 0.1159, 0.0429, 0.8425], ["Zr", 0.5521, 0.5347, 0.7585], ["Nb", 0.6944, 0.7611, 0.8656], ["Zr", 0.6444, 0.8728, 0.7473], ["N", 0.5192, 0.6357, 0.8493], ["N", 0.0076, 0.2362, 0.7811], ["O", 0.3718, 0.0156, 0.9056], ["Zr", 0.191, 0.0091, 0.6904], ["O", 0.7673, 0.6439, 0.7701], ["O", 0.1967, 0.8508, 0.6696], ["O", 0.5931, 0.0656, 0.8405], ["N", 0.7966, 0.33, 0.845], ["O", 0.1705, 0.7812, 0.9052], ["Nb", 0.0228, 0.879, 0.8204], ["O", 0.7099, 0.5655, 0.8564], ["N", 0.151, 0.8497, 0.7908], ["N", 0.2085, 0.1584, 0.8968], ["O", 0.976, 0.5104, 0.6706], ["N", 0.4787, 0.0013, 0.9588], ["O", 0.4987, 0.5039, 0.9571], ["O", 0.8927, 0.5512, 0.8071], ["Zr", 0.1066, 0.2151, 0.8661], ["O", 0.8549, 0.1745, 0.668], ["O", 0.6338, 0.1209, 0.9004], ["N", 0.9537, 0.6491, 0.7349], ["N", 0.6935, 0.8574, 0.6693], ["N", 0.9262, 0.1602, 0.837], ["N", 0.3498, 0.488, 0.9037], ["Zr", 0.2983, 0.0411, 0.7579], ["O", 0.0189, 0.7645, 0.8524], ["Zr", 0.2503, 0.5754, 0.8756], ["Nb", 0.886, 0.0551, 0.8], ["Nb", 0.8504, 0.833, 0.9373], ["N", 0.3678, 0.4676, 0.786], ["N", 0.675, 0.6791, 0.9078], ["O", 0.5258, 0.658, 0.7252], ["Zr", 0.8836, 0.5431, 0.8561], ["N", 0.8403, 0.5191, 0.9035], ["O", 0.1653, 0.8081, 0.9609], ["O", 0.2445, 0.1644, 0.7778], ["Zr", 0.4238, 0.6444, 0.8088], ["N", 0.7913, 0.2921, 0.7834], ["O", 0.486, 0.9926, 0.6682], ["Zr", 0.3721, 0.839, 0.6943], ["O", 0.9653, 0.2291, 0.8947], ["O", 0.314, 0.7267, 0.7858], ["O", 0.8153, 0.0917, 0.7314], ["Zr", 0.532, 0.1757, 0.9318], ["O", 0.3681, 0.7623, 0.843], ["Nb", 0.8163, 0.4858, 0.7682], ["Zr", 0.2955, 0.4966, 0.6976], ["O", 0.9647, 0.8787, 0.9027], ["N", 0.848, 0.6728, 0.9554], ["O", 0.1763, 0.3233, 0.9583], ["N", 0.0054, 0.4877, 0.9605], ["O", 0.3889, 0.1499, 0.7205], ["N", 0.0307, 0.0153, 0.671], ["O", 0.3586, 0.6731, 0.669], ["Zr", 0.0163, 0.6287, 0.9319], ["O", 0.0769, 0.5306, 0.8452], ["N", 0.5241, 0.3533, 0.9062], ["N", 0.8268, 0.6576, 0.6716], ["N", 0.4379, 0.0415, 0.7905], ["O", 0.1829, 0.3698, 0.6678], ["O", 0.2549, 0.8729, 0.7281], ["Zr", 0.2156, 0.3111, 0.7625], ["O", 0.6521, 0.4954, 0.7189], ["O", 0.6689, 0.3584, 0.6721], ["O", 0.837, 0.8498, 0.8354], ["O", 0.584, 0.7222, 0.7813], ["Nb", 0.6912, 0.5084, 0.9252], ["N", 0.3562, 0.6994, 0.9591], ["Zr", 0.4851, 0.6546, 0.9313], ["O", 0.9767, 0.9787, 0.9609], ["Nb", 0.9241, 0.814, 0.7475], ["O", 0.6685, 0.3561, 0.9567], ["O", 0.6762, 0.9209, 0.8735], ["O", 0.6132, 0.3834, 0.7766], ["Nb", 0.3341, 0.8398, 0.9393], ["O", 0.0965, 0.3434, 0.7276], ["Zr", 0.8631, 0.0257, 0.6887], ["Zr", 0.6109, 0.2297, 0.812], ["O", 0.8564, 0.1862, 0.9584], ["O", 0.6775, 0.819, 0.957], ["Nb", 0.8491, 0.5277, 0.6941], ["O", 0.3052, 0.9533, 0.8508], ["N", 0.7994, 0.8387, 0.724], ["O", 0.3685, 0.189, 0.9574], ["O", 0.8273, 0.3776, 0.7286], ["Nb", 0.3185, 0.8785, 0.8115], ["Zr", 0.0168, 0.3346, 0.9372], ["Zr", 0.783, 0.1623, 0.868], ["O", 0.2348, 0.4037, 0.8495], ["Nb", 0.9142, 0.2793, 0.7452], ["O", 0.5016, 0.3004, 0.8362], ["Zr", 0.4916, 0.3252, 0.6954], ["Zr", 0.1579, 0.684, 0.752], ["N", 0.9458, 0.9267, 0.7843], ["O", 0.4139, 0.7749, 0.9033], ["O", 0.3656, 0.3831, 0.7264], ["O", 0.1012, 0.5149, 0.9063], ["O", 0.0354, 0.4895, 0.7704], ["O", 0.7081, 0.9908, 0.7871]]}, "structure_after_r2scan": {"lattice_angstrom": [[9.567, 5.524, 0.0], [-9.567, 5.524, 0.0], [0.0, 0.0, 44.693]], "sites_fractional": [["Ga", 0.9975, 0.4997, 0.6286], ["Ga", 0.1681, 0.8335, 0.6274], ["Ga", 0.0023, 0.002, 0.6285], ["Ga", 0.1643, 0.334, 0.6274], ["Ga", 0.3369, 0.6667, 0.6272], ["Ga", 0.3313, 0.168, 0.6248], ["Ga", 0.4951, 0.4977, 0.6273], ["Ga", 0.668, 0.8387, 0.6274], ["Ga", 0.4988, 0.0004, 0.628], ["Ga", 0.6667, 0.3343, 0.6291], ["Ga", 0.8334, 0.6679, 0.6287], ["Ga", 0.8341, 0.1686, 0.6275], ["N", 0.1669, 0.6653, 0.6146], ["N", 0.3324, 0.0009, 0.6126], ["N", 0.1655, 0.1694, 0.6125], ["N", 0.3328, 0.4999, 0.6128], ["N", 0.5, 0.8347, 0.6129], ["N", 0.5017, 0.3351, 0.6136], ["N", 0.6643, 0.6655, 0.6141], ["N", 0.8365, 0.0025, 0.6126], ["N", 0.6656, 0.1685, 0.6143], ["N", 0.8318, 0.5001, 0.6138], ["N", 0.0002, 0.8326, 0.6139], ["N", 0.9994, 0.3368, 0.6134], ["Ga", 0.1665, 0.6662, 0.5702], ["Ga", 0.3335, 0.9998, 0.5694], ["Ga", 0.1657, 0.1669, 0.5694], ["Ga", 0.3333, 0.5, 0.5695], ["Ga", 0.5003, 0.8337, 0.5697], ["Ga", 0.5011, 0.3342, 0.5697], ["Ga", 0.6666, 0.6667, 0.5702], ["Ga", 0.8342, 0.0005, 0.5697], ["Ga", 0.6665, 0.167, 0.5703], ["Ga", 0.8331, 0.5, 0.5701], ["Ga", 0.9998, 0.8334, 0.5701], ["Ga", 0.9999, 0.334, 0.5699], ["N", 0.0, 0.5, 0.5554], ["N", 0.1667, 0.8333, 0.5554], ["N", 0.0, 0.0, 0.5554], ["N", 0.1667, 0.3333, 0.5554], ["N", 0.3333, 0.6667, 0.5554], ["N", 0.3333, 0.1667, 0.5554], ["N", 0.5, 0.5, 0.5554], ["N", 0.6667, 0.8333, 0.5554], ["N", 0.5, 0.0, 0.5554], ["N", 0.6667, 0.3333, 0.5554], ["N", 0.8333, 0.6667, 0.5554], ["N", 0.8333, 0.1667, 0.5554], ["Ga", 0.0, 0.5, 0.5116], ["Ga", 0.1667, 0.8333, 0.5116], ["Ga", 0.0, 0.0, 0.5116], ["Ga", 0.1667, 0.3333, 0.5116], ["Ga", 0.3333, 0.6667, 0.5116], ["Ga", 0.3333, 0.1667, 0.5116], ["Ga", 0.5, 0.5, 0.5116], ["Ga", 0.6667, 0.8333, 0.5116], ["Ga", 0.5, 0.0, 0.5116], ["Ga", 0.6667, 0.3333, 0.5116], ["Ga", 0.8333, 0.6667, 0.5116], ["Ga", 0.8333, 0.1667, 0.5116], ["N", 0.1667, 0.6667, 0.4972], ["N", 0.3333, 1.0, 0.4972], ["N", 0.1667, 0.1667, 0.4972], ["N", 0.3333, 0.5, 0.4972], ["N", 0.5, 0.8333, 0.4972], ["N", 0.5, 0.3333, 0.4972], ["N", 0.6667, 0.6667, 0.4972], ["N", 0.8333, 1.0, 0.4972], ["N", 0.6667, 0.1667, 0.4972], ["N", 0.8333, 0.5, 0.4972], ["N", 0.0, 0.8333, 0.4972], ["N", 1.0, 0.3333, 0.4972], ["Ga", 0.1667, 0.6667, 0.4535], ["Ga", 0.3333, 1.0, 0.4535], ["Ga", 0.1667, 0.1667, 0.4535], ["Ga", 0.3333, 0.5, 0.4535], ["Ga", 0.5, 0.8333, 0.4535], ["Ga", 0.5, 0.3333, 0.4535], ["Ga", 0.6667, 0.6667, 0.4535], ["Ga", 0.8333, 1.0, 0.4535], ["Ga", 0.6667, 0.1667, 0.4535], ["Ga", 0.8333, 0.5, 0.4535], ["Ga", 0.0, 0.8333, 0.4535], ["Ga", 1.0, 0.3333, 0.4535], ["N", 0.0, 0.5, 0.4391], ["N", 0.1667, 0.8333, 0.4391], ["N", 0.0, 0.0, 0.4391], ["N", 0.1667, 0.3333, 0.4391], ["N", 0.3333, 0.6667, 0.4391], ["N", 0.3333, 0.1667, 0.4391], ["N", 0.5, 0.5, 0.4391], ["N", 0.6667, 0.8333, 0.4391], ["N", 0.5, 0.0, 0.4391], ["N", 0.6667, 0.3333, 0.4391], ["N", 0.8333, 0.6667, 0.4391], ["N", 0.8333, 0.1667, 0.4391], ["Ga", 0.0, 0.5, 0.3953], ["Ga", 0.1667, 0.8333, 0.3953], ["Ga", 0.0, 0.0, 0.3953], ["Ga", 0.1667, 0.3333, 0.3953], ["Ga", 0.3333, 0.6667, 0.3953], ["Ga", 0.3333, 0.1667, 0.3953], ["Ga", 0.5, 0.5, 0.3953], ["Ga", 0.6667, 0.8333, 0.3953], ["Ga", 0.5, 0.0, 0.3953], ["Ga", 0.6667, 0.3333, 0.3953], ["Ga", 0.8333, 0.6667, 0.3953], ["Ga", 0.8333, 0.1667, 0.3953], ["N", 0.1667, 0.6667, 0.381], ["N", 0.3333, 1.0, 0.381], ["N", 0.1667, 0.1667, 0.381], ["N", 0.3333, 0.5, 0.381], ["N", 0.5, 0.8333, 0.381], ["N", 0.5, 0.3333, 0.381], ["N", 0.6667, 0.6667, 0.381], ["N", 0.8333, 1.0, 0.381], ["N", 0.6667, 0.1667, 0.381], ["N", 0.8333, 0.5, 0.381], ["N", 0.0, 0.8333, 0.381], ["N", 1.0, 0.3333, 0.381], ["H", 0.3333, 1.0, 0.3582], ["H", 0.1667, 0.1667, 0.3582], ["H", 0.3333, 0.5, 0.3582], ["H", 0.5, 0.8333, 0.3582], ["H", 0.6667, 0.6667, 0.3582], ["H", 0.6667, 0.1667, 0.3582], ["H", 0.8333, 0.5, 0.3582], ["H", 0.0, 0.8333, 0.3582], ["H", 1.0, 0.3333, 0.3582], ["Ga", 0.9998, 0.4968, 0.0013], ["Ga", 0.164, 0.8295, 0.0027], ["Ga", 0.9978, 0.9987, 0.0012], ["Ga", 0.1666, 0.3313, 0.0007], ["Ga", 0.3321, 0.6674, 0.0008], ["Ga", 0.3354, 0.1653, 0.9991], ["Ga", 0.4991, 0.4993, 0.9993], ["Ga", 0.6665, 0.8332, 0.9992], ["Ga", 0.4986, 0.9981, 0.0002], ["Ga", 0.6681, 0.3369, 0.9989], ["Ga", 0.8338, 0.665, 0.999], ["Ga", 0.833, 0.1667, 0.999], ["N", 0.1659, 0.6641, 0.0161], ["N", 0.3314, 0.9992, 0.0148], ["N", 0.1679, 0.1644, 0.0137], ["N", 0.3332, 0.4993, 0.014], ["N", 0.5025, 0.834, 0.0147], ["N", 0.5002, 0.3339, 0.0138], ["N", 0.6667, 0.6656, 0.0135], ["N", 0.8308, 0.9996, 0.0143], ["N", 0.6661, 0.1686, 0.0132], ["N", 0.8322, 0.4999, 0.0144], ["N", 0.9976, 0.8313, 0.0148], ["N", 0.0006, 0.3296, 0.0153], ["Ga", 0.1667, 0.666, 0.0588], ["Ga", 0.3334, 0.0005, 0.0582], ["Ga", 0.1673, 0.1665, 0.0578], ["Ga", 0.3335, 0.5, 0.0579], ["Ga", 0.5009, 0.8337, 0.0581], ["Ga", 0.5004, 0.3337, 0.0576], ["Ga", 0.6668, 0.6666, 0.0575], ["Ga", 0.8324, 0.0001, 0.0579], ["Ga", 0.667, 0.1674, 0.0574], ["Ga", 0.8329, 0.5001, 0.058], ["Ga", 0.9992, 0.8326, 0.0583], ["Ga", 0.0, 0.3326, 0.0583], ["N", 0.0, 0.5, 0.0724], ["N", 0.1667, 0.8333, 0.0724], ["N", 0.0, 0.0, 0.0724], ["N", 0.1667, 0.3333, 0.0724], ["N", 0.3333, 0.6667, 0.0724], ["N", 0.3333, 0.1667, 0.0724], ["N", 0.5, 0.5, 0.0724], ["N", 0.6667, 0.8333, 0.0724], ["N", 0.5, 0.0, 0.0724], ["N", 0.6667, 0.3333, 0.0724], ["N", 0.8333, 0.6667, 0.0724], ["N", 0.8333, 0.1667, 0.0724], ["Ga", 0.0, 0.5, 0.1162], ["Ga", 0.1667, 0.8333, 0.1162], ["Ga", 0.0, 0.0, 0.1162], ["Ga", 0.1667, 0.3333, 0.1162], ["Ga", 0.3333, 0.6667, 0.1162], ["Ga", 0.3333, 0.1667, 0.1162], ["Ga", 0.5, 0.5, 0.1162], ["Ga", 0.6667, 0.8333, 0.1162], ["Ga", 0.5, 0.0, 0.1162], ["Ga", 0.6667, 0.3333, 0.1162], ["Ga", 0.8333, 0.6667, 0.1162], ["Ga", 0.8333, 0.1667, 0.1162], ["N", 0.1667, 0.6667, 0.1305], ["N", 0.3333, 1.0, 0.1305], ["N", 0.1667, 0.1667, 0.1305], ["N", 0.3333, 0.5, 0.1305], ["N", 0.5, 0.8333, 0.1305], ["N", 0.5, 0.3333, 0.1305], ["N", 0.6667, 0.6667, 0.1305], ["N", 0.8333, 1.0, 0.1305], ["N", 0.6667, 0.1667, 0.1305], ["N", 0.8333, 0.5, 0.1305], ["N", 0.0, 0.8333, 0.1305], ["N", 1.0, 0.3333, 0.1305], ["Ga", 0.1667, 0.6667, 0.1743], ["Ga", 0.3333, 1.0, 0.1743], ["Ga", 0.1667, 0.1667, 0.1743], ["Ga", 0.3333, 0.5, 0.1743], ["Ga", 0.5, 0.8333, 0.1743], ["Ga", 0.5, 0.3333, 0.1743], ["Ga", 0.6667, 0.6667, 0.1743], ["Ga", 0.8333, 1.0, 0.1743], ["Ga", 0.6667, 0.1667, 0.1743], ["Ga", 0.8333, 0.5, 0.1743], ["Ga", 0.0, 0.8333, 0.1743], ["Ga", 1.0, 0.3333, 0.1743], ["N", 0.0, 0.5, 0.1887], ["N", 0.1667, 0.8333, 0.1887], ["N", 0.0, 0.0, 0.1887], ["N", 0.1667, 0.3333, 0.1887], ["N", 0.3333, 0.6667, 0.1887], ["N", 0.3333, 0.1667, 0.1887], ["N", 0.5, 0.5, 0.1887], ["N", 0.6667, 0.8333, 0.1887], ["N", 0.5, 0.0, 0.1887], ["N", 0.6667, 0.3333, 0.1887], ["N", 0.8333, 0.6667, 0.1887], ["N", 0.8333, 0.1667, 0.1887], ["Ga", 0.0, 0.5, 0.2324], ["Ga", 0.1667, 0.8333, 0.2324], ["Ga", 0.0, 0.0, 0.2324], ["Ga", 0.1667, 0.3333, 0.2324], ["Ga", 0.3333, 0.6667, 0.2324], ["Ga", 0.3333, 0.1667, 0.2324], ["Ga", 0.5, 0.5, 0.2324], ["Ga", 0.6667, 0.8333, 0.2324], ["Ga", 0.5, 0.0, 0.2324], ["Ga", 0.6667, 0.3333, 0.2324], ["Ga", 0.8333, 0.6667, 0.2324], ["Ga", 0.8333, 0.1667, 0.2324], ["N", 0.1667, 0.6667, 0.2468], ["N", 0.3333, 1.0, 0.2468], ["N", 0.1667, 0.1667, 0.2468], ["N", 0.3333, 0.5, 0.2468], ["N", 0.5, 0.8333, 0.2468], ["N", 0.5, 0.3333, 0.2468], ["N", 0.6667, 0.6667, 0.2468], ["N", 0.8333, 1.0, 0.2468], ["N", 0.6667, 0.1667, 0.2468], ["N", 0.8333, 0.5, 0.2468], ["N", 0.0, 0.8333, 0.2468], ["N", 1.0, 0.3333, 0.2468], ["H", 0.3333, 1.0, 0.2696], ["H", 0.1667, 0.1667, 0.2696], ["H", 0.3333, 0.5, 0.2696], ["H", 0.5, 0.8333, 0.2696], ["H", 0.6667, 0.6667, 0.2696], ["H", 0.6667, 0.1667, 0.2696], ["H", 0.8333, 0.5, 0.2696], ["H", 0.0, 0.8333, 0.2696], ["H", 1.0, 0.3333, 0.2696], ["Zr", 0.3113, 0.3049, 0.9286], ["Zr", 0.4815, 0.4258, 0.8632], ["O", 0.4784, 0.4875, 0.6709], ["O", 0.0819, 0.962, 0.7321], ["Zr", 0.4556, 0.9367, 0.8744], ["O", 0.2284, 0.6163, 0.7203], ["O", 0.3311, 0.1759, 0.6663], ["O", 0.4988, 0.894, 0.7275], ["Zr", 0.156, 0.9496, 0.8855], ["Zr", 0.6519, 0.6738, 0.69], ["Zr", 0.9466, 0.3597, 0.8125], ["O", 0.1025, 0.0356, 0.8426], ["Zr", 0.5344, 0.5204, 0.7585], ["Nb", 0.6817, 0.7541, 0.8654], ["Zr", 0.6287, 0.8606, 0.7475], ["N", 0.509, 0.6301, 0.8486], ["N", 0.9874, 0.2173, 0.7812], ["O", 0.3586, 0.0094, 0.9055], ["Zr", 0.1787, 0.0009, 0.6904], ["O", 0.7485, 0.6298, 0.7696], ["O", 0.1871, 0.8451, 0.6693], ["O", 0.5755, 0.0568, 0.8408], ["N", 0.7782, 0.3182, 0.8445], ["O", 0.1563, 0.7768, 0.9053], ["Nb", 0.0116, 0.871, 0.8204], ["O", 0.694, 0.5539, 0.856], ["N", 0.1379, 0.8402, 0.791], ["N", 0.1941, 0.1528, 0.8973], ["O", 0.9657, 0.502, 0.6703], ["N", 0.4675, 0.9944, 0.9585], ["O", 0.4887, 0.5001, 0.9569], ["O", 0.8769, 0.536, 0.806], ["Zr", 0.0919, 0.2066, 0.8659], ["O", 0.8452, 0.1645, 0.6678], ["O", 0.6188, 0.1111, 0.9007], ["N", 0.9399, 0.6368, 0.7352], ["N", 0.6868, 0.8471, 0.669], ["N", 0.9098, 0.1515, 0.8373], ["N", 0.3361, 0.4813, 0.9041], ["Zr", 0.2848, 0.0282, 0.758], ["O", 0.0003, 0.7508, 0.8513], ["Zr", 0.2344, 0.5659, 0.8754], ["Nb", 0.8669, 0.0368, 0.8014], ["Nb", 0.8381, 0.8258, 0.937], ["N", 0.3491, 0.4543, 0.7852], ["N", 0.6628, 0.6728, 0.9075], ["O", 0.5106, 0.645, 0.7246], ["Zr", 0.8653, 0.5289, 0.8559], ["N", 0.8274, 0.5126, 0.9034], ["O", 0.1548, 0.802, 0.9614], ["O", 0.2265, 0.1492, 0.7773], ["Zr", 0.4053, 0.6302, 0.8086], ["N", 0.7711, 0.2776, 0.7826], ["O", 0.4753, 0.9798, 0.6682], ["Zr", 0.3579, 0.8277, 0.6944], ["O", 0.9526, 0.2258, 0.8942], ["O", 0.3016, 0.7183, 0.7857], ["O", 0.798, 0.0785, 0.731], ["Zr", 0.5187, 0.1684, 0.9317], ["O", 0.3497, 0.7499, 0.8434], ["Nb", 0.7977, 0.4718, 0.7678], ["Zr", 0.284, 0.487, 0.6982], ["O", 0.9498, 0.8744, 0.9018], ["N", 0.8375, 0.6655, 0.9548], ["O", 0.1664, 0.3198, 0.9583], ["N", 0.9963, 0.4832, 0.9602], ["O", 0.3747, 0.1381, 0.7204], ["N", 0.0201, 0.0084, 0.6708], ["O", 0.3495, 0.6641, 0.6691], ["Zr", 0.0033, 0.6238, 0.9318], ["O", 0.0619, 0.5137, 0.8442], ["N", 0.5103, 0.3464, 0.906], ["N", 0.8161, 0.647, 0.6715], ["N", 0.4227, 0.0292, 0.7907], ["O", 0.1764, 0.3623, 0.6677], ["O", 0.2409, 0.8588, 0.7286], ["Zr", 0.1962, 0.2953, 0.7624], ["O", 0.6409, 0.4845, 0.7188], ["O", 0.6584, 0.3484, 0.6717], ["O", 0.826, 0.8511, 0.8352], ["O", 0.5649, 0.7072, 0.7811], ["Nb", 0.6768, 0.5003, 0.9247], ["N", 0.3436, 0.6916, 0.9589], ["Zr", 0.4732, 0.6491, 0.9311], ["O", 0.9677, 0.9699, 0.9606], ["Nb", 0.9072, 0.801, 0.7476], ["O", 0.6566, 0.349, 0.9563], ["O", 0.659, 0.9111, 0.8734], ["O", 0.5936, 0.3692, 0.776], ["Nb", 0.3215, 0.8327, 0.9397], ["O", 0.078, 0.3269, 0.7274], ["Zr", 0.8513, 0.0164, 0.689], ["Zr", 0.5922, 0.2189, 0.8119], ["O", 0.8491, 0.181, 0.9583], ["O", 0.6688, 0.8152, 0.957], ["Nb", 0.8397, 0.5182, 0.6943], ["O", 0.2882, 0.9429, 0.851], ["N", 0.7837, 0.8275, 0.7241], ["O", 0.3566, 0.1829, 0.9574], ["O", 0.8124, 0.3651, 0.7282], ["Nb", 0.3031, 0.8675, 0.812], ["Zr", 0.0072, 0.3298, 0.937], ["Zr", 0.767, 0.153, 0.8683], ["O", 0.2308, 0.3939, 0.8502], ["Nb", 0.8967, 0.265, 0.7454], ["O", 0.4823, 0.2902, 0.8357], ["Zr", 0.4815, 0.3135, 0.6956], ["Zr", 0.1436, 0.6691, 0.7524], ["N", 0.9276, 0.9103, 0.7842], ["O", 0.3969, 0.7653, 0.9033], ["O", 0.3514, 0.3703, 0.7263], ["O", 0.0872, 0.5104, 0.9058], ["O", 0.0206, 0.4734, 0.7698], ["O", 0.6925, 0.9776, 0.7873]]}, "definitions": "The barrier for holes is the channel's valence edge less the insulator's, and that for electrons is the insulator's conduction edge less the channel's. By our own rule, the glass's valence edge passes over one filled level for every 20 anions, which in oxides usually puts it 0.2 to 0.7 eV under the highest, and with nitrogen can put it further. Its conduction edge passes over up to as many empty levels that are spread over fewer than ten atoms.", "run_times": ["r²SCAN and HSE06 on the channel's crystal (4 atoms): 11 s on 16 vCPUs (Intel Xeon).", "melt, quench and vibrations of the glass with PET-MAD, 6 runs (106 atoms): 2,060 to 2,138 s each on 4 vCPUs (AMD EPYC).", "r²SCAN relaxation of the glass in the DFT code, 6 runs (106 atoms): 208 to 1,317 s each on 16 vCPUs (AMD EPYC, Intel Xeon).", "levels of the glass in the DFT code, once with HSE06 and twice with dielectric-dependent PBE0, 6 runs (106 atoms): 224 to 548 s each on 16 vCPUs (AMD EPYC, Intel Xeon).", "melt and quench of the insulator on the channel with PET-MAD, 10 runs (282 atoms): 804 to 4,902 s each on 16 vCPUs (AMD EPYC, Intel Xeon).", "r²SCAN relaxation of the stack in the DFT code, 10 runs (372 atoms): 302 to 937 s each on 16 vCPUs (AMD EPYC, Intel Xeon)."]}